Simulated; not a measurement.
{"formula": "VO(AsO4)", "space_group": "Pna2_1", "property": "refractive index and optical absorption", "method": {"name": "r²SCAN by independent particles, moved to HSE06's gap, without excitons, local fields, phonons or spin–orbit coupling", "program": "dft", "known_error": "In our tests on 54 crystals with direct gaps over 1.2 eV, it missed the refractive index measured below the gap by 3% on average, while Abbe numbers were about a quarter too high, and absorption near the edge was often only half the measured."}, "notes": ["The onsets share the error of HSE06's gap. In our tests on 25 oxides of early transition metals to which it gave 2 to 4 eV, HSE06 missed the measured gap, mostly an edge of absorption, by 0.4 eV on average, and was usually too wide.", "The remaining notes are on the crystal's structure and ground state.", "The crystal lies 66 meV per atom above another structure of this formula, one built by analogy with a form of VPO₅, in space group Cc.", "In our tests on thirteen oxides of pentavalent V, the gap in r²SCAN was from 13% narrower than the measured one to 30% wider, and more often wider."], "caution": "The crystal's structure or ground state is in some doubt; see the notes after the results.", "values": {"refractive_index_at_long_wavelengths": 2.14, "electronic_permittivity": 4.56, "refractive_index_at_589_nm": 2.26, "refractive_index_at_589_nm_by_polarisation": {"along a": 2.25, "along b": 2.3, "along c": 2.24}, "birefringence_at_long_wavelengths": 0.044, "birefringence_at_589_nm": 0.057, "abbe_number": 11, "onset_of_direct_absorption_at_1_per_μm_eV": 3.36, "onset_above_band_gap_eV": 0.05, "onset_of_direct_absorption_at_10_per_μm_eV": 3.43, "direct_absorption_at_589_nm_per_μm": 0, "efficiency_of_an_ideal_solar_cell_0.5_μm_thick_by_direct_absorption_percent": 1.9}, "structure": {"cell": {"a": 11.107, "b": 6.471, "c": 5.259}, "sites": [["V", "4a", 0.0592, 0.1643, 0], ["As", "4a", 0.154, 0.4704, 0.4456], ["O", "4a", 0.0147, 0.0412, 0.2507], ["O", "4a", 0.0925, 0.7066, 0.4628], ["O", "4a", 0.102, 0.3, 0.6485], ["O", "4a", 0.1315, 0.3852, 0.138], ["O", "4a", 0.1962, 1.0016, 0.962]], "relaxed_in": "r²SCAN", "starting_structure": "a calculated one from the Alexandria database"}, "ground_state": {"method": "r²SCAN", "program": "dft", "energy_above_hull_meV_per_atom": 66, "magnetic_order": "none"}, "notes_on_the_results": {"notes": ["Every transition is moved up by 1.16 eV, which makes the least direct gap 3.35 eV, as in HSE06. The band gap in HSE06 is 3.31 eV, and without phonons nothing is absorbed between the two.", "The transition across r²SCAN's least direct gap, at Γ, is forbidden or nearly so: its Kane energy 2|p|²/m is under 0.01 eV. The first transition at that point whose mean Kane energy is 1 eV or more lies 0.81 eV higher. But absorption is strong just above that gap, so the transition across the least direct gap doesn't describe the edge.", "The polarisations' onsets lie close together: their spread, from where one reaches 1 per μm to where all do, is 0.01 eV.", "Up to 10 eV, the mean ε₂, smoothed by 0.1 eV, has peaks of 7.1 at 4.8 eV, 3.7 at 6.3 eV and 2.8 at 9.1 eV.", "The remaining notes are on the crystal's structure and ground state.", "Another structure of this formula, a measured one (COD 2229493) in space group P2_1/c, lies 59 meV per atom below the crystal."]}, "run_times": {"this_property": ["HSE06 single point with band energies (28 atoms, 30 k-points, bands at 6 k-points): 49 s on 16 vCPUs (Intel Xeon).", "r²SCAN single point with independent-particle optics (28 atoms, 48 k-points, 24-point k-mesh for the optics, 218 bands, k·p interpolation between the k-points): 2.1 min on 4 vCPUs (Intel Xeon).", "r²SCAN single point with independent-particle optics (28 atoms, 48 k-points, 1 k-point for the optics, 60 empty bands): 78 s on 4 vCPUs (Intel Xeon).", "Together these used 27 vCPU-minutes."]}}